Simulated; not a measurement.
{"formula": "ScCoIn", "space_group": "Cmcm", "property": "magnetocrystalline anisotropy and orbital moments", "method": {"name": "r²SCAN with spin–orbit coupling, in the projected form, by second variation, summed by tetrahedra", "program": "dft", "known_error": "On 20 ferromagnetic metals in our tests, given their measured structures and orders, it had the measured easy direction for 16 and the anisotropy constant within a factor of two for 10, but another order can reverse its sign. r²SCAN has no unique form for spins that can tilt. On 60 random magnets with small cells, in the DFT code but with smearing, older PAW data and coarser k-meshes, the spin–orbit part in its multicollinear form, which we trust less, differed from the projected form's by a median of 21%, and had the other sign for 6. In the projected form, second variation came within 10% of self-consistent runs for 56 of the 58 of those that had both."}, "notes": ["The anisotropy field is 2K/M, the magnetic hardness is √(K/μ₀M²), and the bound on the energy product is for a coercivity as large as that field.", "The anisotropy is for 0 K, and includes the dipolar energy. We haven't tested the orbital moments against measurements.", "The remaining notes are on the crystal's structure and ground state.", "r²SCAN puts the magnetic metals Cr, Fe and Co too low in energy beside many of their compounds, so one that has been made can seem unstable, most of all where that element is among its competing phases.", "r²SCAN can give a metal moments that are too large, or that the real one lacks, and can choose the wrong order."], "structure": {"cell": {"a": 4.412, "b": 10.916, "c": 4.471}, "sites": [["Sc", "4c", 0, 0.1119, 0.25], ["Co", "4c", 0, 0.7582, 0.25], ["In", "4c", 0, 0.3946, 0.25]], "relaxed_in": "r²SCAN", "starting_structure": "a calculated one from the Alexandria database"}, "values": {"anisotropy_constant_MJ_per_m3": 0.25, "anisotropy_energy_meV_per_magnetic_atom": 0.083, "easy_axis": "c", "hard_axis": "b", "direction_is_clear_of_the_k_point_error": true, "anisotropy_field_T": 2.4, "magnetic_hardness_parameter": 2.14, "bound_on_the_energy_product_kJ_per_m3": 14, "spin_magnetisation_T": 0.26, "orbital_moments_μB": {"spins along c": {"Sc": -0.009, "Co": 0.068, "In": -0.004}, "spins along a": {"Sc": -0.008, "Co": 0.061, "In": -0.001}}}, "ground_state": {"method": "r²SCAN", "program": "dft", "energy_above_hull_meV_per_atom": 35, "magnetic_order": "ferromagnetic"}, "notes_on_the_results": {"notes": ["Spin–orbit coupling is added to the collinear state by second variation. In r²SCAN the spin moments within atomic spheres are Sc −0.17, Co 1.53 μB.", "The easiest direction is c. Spins along a cost 0.083 meV per magnetic atom more, and along b, the hardest, 0.102. The barrier between the first two is K = 0.248 MJ/m³, to within about 0.012 from the k-points and how they are summed.", "In meV per magnetic atom, the energy along a less that along c is made of +0.080 from spin–orbit coupling in second variation with smearing, +0.004 from removing the smearing and +0.000 from the dipolar fields between the atoms (without a sample's shape). Half the change in each element's spin–orbit energy is Sc −0.003, Co −0.001, In +0.083. That splits what two elements cause together equally between them, and would add up to the first part if second order were exact.", "Orbital moments are means over a site's atoms, projected on orthogonalised (Löwdin) atomic orbitals, in second variation, and positive where parallel to the atom's spin.", "The dipolar part is summed over the spin density of the run without spin–orbit coupling. It leaves out each atom's field on itself, taking an atom to be all the points that lie nearest to it. With touching spheres as the atoms, it would be −0.001 meV per magnetic atom, in place of +0.000.", "In its projected form, r²SCAN sees the spin density only along the direction that is being tested, so a tilt of the spins away from that direction has no exchange field.", "The finest k-mesh has 4,320 points. The directions' energies are summed on it by tetrahedra, which have no smearing but converge more slowly with the k-mesh. The density, the spin and orbital moments and the elements' shares have a Gaussian smearing of 0.1 eV. The PAW data and the cutoff, of 561 eV, are the defaults of the DFT code."]}, "run_times": {"this_property": ["r²SCAN single point (6 atoms, 540 k-points, spin-polarised): 65 s on 4 vCPUs (Intel Xeon).", "NumPy and SciPy, dipolar sum over the spin density: 7 s on 4 vCPUs (Intel Xeon).", "r²SCAN single point with force-theorem magnetic anisotropy, continued from the converged state (6 atoms, 540 k-points, 4,320-point k-mesh for the non-self-consistent bands, spin-polarised): 9.9 min on 4 vCPUs (Intel Xeon).", "Together these used 44 vCPU-minutes."]}}